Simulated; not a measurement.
{"formula": "Y2NiIn2Sn4", "space_group": "Cmmm", "property": "optical response and colour of a metal", "method": {"name": "r²SCAN", "program": "dft", "known_error": "In our tests on 21 metals, its reflectance near 633 nm missed the measured one by 4 percentage points in the median, but by 19 to 28 in copper, TiN and AuAl₂, and in an earlier test by 38 in VN."}, "notes": ["The spectrum is that of independent particles, without local fields or spin–orbit coupling. The free electrons' damping isn't calculated, but taken as 0.1 eV. The transitions between bands are smeared by 0.1 eV, and their lifetimes, which would smooth peaks and dips, are left out.", "A reflectance is a flat surface's at normal incidence, and the colour is that of its mirror reflection in daylight. They and ε are means over polarisations. The film is free-standing and has that mean ε, and the sunlight is AM1.5G. The sphere is far smaller than the wavelength, and a value for a range is a mean over photon energy. The dip is the lowest clear local minimum from 390 to 750 nm, and its place is only rough.", "The lowest plasmon is taken as the first energy at which ε₁ rises through zero with an ε₂ under 2, or under 5 if that zero is sharp. The strongest peak of energy loss can lie far higher. Over 8 eV ε₁ often grazes zero, so the plasmon can be many eV wide, and another zero could have counted. Its energy hasn't been tested against measurement."], "values": {"unscreened_plasma_energy_of_free_electrons_eV": 4.52, "least_unscreened_plasma_energy_over_polarisations_eV": 2.56, "polarisation_of_plasmon_and_onset": "along a", "lowest_plasmon_eV": 13.41, "interband_onset_eV": null, "reflectance_percent": {"450 nm": 55, "550 nm": 53, "633 nm": 56, "650 nm": 57}, "permittivity_at_633_nm": {"ε1": -2.5, "ε2": 20}, "dip_in_reflectance": {"wavelength_nm": 490, "reflectance_percent": 53}, "interband_ε2": {"0.5 eV": 66, "0.75 eV": 43, "1 eV": 30, "1.25 eV": 30, "1.5 eV": 23, "2 eV": 20, "3 eV": 17, "5 eV": 7.1}, "plasmonic_quality_−ε1/ε2_at_633_nm": 0.12, "colour_CIELAB": {"L*": 78, "a*": 2, "b*": -1, "C*": 3}, "sunlight_absorbed_by_an_opaque_piece_percent": 39, "daylight_through_a_10_nm_film_percent": 23, "width_of_hyperbolic_range_eV": 0.0, "absorption_of_a_small_sphere_in_water_um2_per_um3": {"400 to 700 nm": 14, "700 to 1350 nm": 5.3}, "mean_interband_ε2_from_800_to_2500_nm": 36}, "structure": {"cell": {"a": 4.325, "b": 22.888, "c": 4.387}, "sites": [["Y", "4i", 0, 0.1783, 0], ["Ni", "2c", 0.5, 0, 0.5], ["In", "4j", 0, 0.0685, 0.5], ["Sn", "4i", 0, 0.4334, 0], ["Sn", "4j", 0, 0.2947, 0.5]], "relaxed_in": "r²SCAN", "starting_structure": "a calculated one, made by putting other elements into a structure from the Materials Project or the Crystallography Open Database and relaxing it with the learned potential PET-OMat"}, "ground_state": {"method": "r²SCAN", "program": "dft", "energy_above_hull_meV_per_atom": 18, "magnetic_order": "none"}, "notes_on_the_results": {"notes": ["The free electrons' plasma energy is 4.52 eV (5.8 along a, 2.6 along b and 4.6 along c). The plasmon is given for light polarised along a, where the crystal conducts best. That polarisation's ε₁ first rises through zero at 2.10 eV, but with an ε₂ of 17 that is too damped to count as a plasmon. The lowest zero that is sharp, or has little loss, is the plasmon at 13.41 eV.", "For light polarised along a, the ε₂ of the transitions between bands is already over 1 at 0.3 eV, the lowest energy that is looked at, so no onset is given. A clear window, in which it stays under 1 just above the plasmon, is looked for only where the plasmon lies under 5 eV.", "At 633 nm, depending on the polarisation, it reflects 55% along a, 58% along b and 57% along c, a contrast of 3 points.", "The absorption of a small sphere of it in water has no strong, clear peak between 0.5 and 5 eV, but rises to 73 μm² per μm³ by 5 eV. The sphere's plasmon needs ε₁ near −3.5 and a small ε₂.", "From 1.39 eV to 1.76 eV, ε₁ is negative for one polarisation and positive for another, and that is the widest of several such stretches. But to count as hyperbolic it has to be larger in size than ε₂ in both, and no such range is 0.05 eV wide. Within that stretch it comes nearest at 1.56 eV, where ε is −7.1 + 22i along a, −2.5 + 25i along b and 5.2 + 24i along c."]}, "run_times": {"this_property": ["r²SCAN single point with independent-particle optics (9 atoms, 280 k-points, 139 bands, k·p interpolation between the k-points): 2.7 min on 4 vCPUs (AMD EPYC)."]}}